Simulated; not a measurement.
{"material": "amorphous SiO₂/largely crystalline HfO₂ with an oxide layer of 50% Bi and 50% Sn, at 3.6×10¹⁴ cations/cm²", "family": "thinner and thicker dipole layers between amorphous silica and largely crystalline hafnia", "design": {"dopant": "Bi", "codopant": "Sn", "share": 50, "cations": 4}, "added_cations_1e14_per_cm2": {"Bi": 1.81, "Sn": 1.81}, "method": "Learned potentials made this structure. NEP89 quenched the two films, and PET-MAD relaxed them, and then, with every mass set to 25 u, melted the middle of the stack at 5000 K, held it at 3200 K for 4.5 ps, cooled it to 1400 K in 9 ps and then to 100 K, and relaxed it. r²SCAN at 500 eV (PAW, Γ point, dipole correction) then relaxed it for up to 12 steps, towards 0.12 eV/Å. Atoms tagged 0 stayed where the potentials put them, and those tagged 2 moved as one body. The undoped stacks' and crystalline oxides' values were calculated beforehand in the DFT code, with the same PAW files. A threshold shift is the vacuum step of a blank, which is the same stack with a layer of HfO₂, less this stack's. The blank's layer has as many cations as this one. What HSE06 adds to the blank is taken from a blank with eight. No cell was tested for whether bonds still join the silica to the hafnia.", "check_against_measurements": "At this dose the method failed its check. With La, Al and Y, mean shifts from the blank were 0.165 V off, where predicting no shift gives 0.166, though the three came out in the measured order. From the stack with no layer, which wasn't the check's zero, they were 0.05 V off. The measured values were interpolated or scaled from other doses, and the other elements and quantities are unchecked at this one. No measured shift was compared for Bi. No measured shift was compared for Sn.", "limits": "There is no silicon channel, gate metal or fixed charge, and the layer was put at the interface by hand. The potentials have no explicit long-range electrostatics. PET-MAD's energies favour large dipoles more than r²SCAN's do, so it probably exaggerates differences between layers. The slab's free faces can set its gap. The melt's height is fixed by an assumed volume for each oxide, which the added thickness mostly repeats.", "note": "This is one small glass. Its step scatters from glass to glass by 0.6 to 1.2 V, depending on the layer, so only the mean of many is a prediction. A state's shares are as the DFT code divides it among the atoms, and another division would give other shares.", "zero_of_the_shifts": "The blank only adds HfO₂ to HfO₂, which should shift nothing, yet its vacuum step lies 0.21 ± 0.05 V from that of the stack with no layer, for an unknown cause. So the zero of these shifts is unsure by about that much, and those from the blank were mostly more negative than the measured ones. This layer's mean shift is negative from the blank and positive from the stack with no layer, so the calculation doesn't show which way it moves a threshold.", "threshold_shift_of_all_cells_V": {"mean": -0.192, "standard_error": 0.061, "cells": 123, "mean_from_the_stack_with_no_layer": 0.01}, "r2SCAN": {"vacuum_step_hafnia_less_silica_eV": -1.336, "slab_gap_eV": 3.572, "highest_filled_state_shares": {"O": 0.82, "Si": 0.0, "Hf": 0.03, "Bi": 0.14, "Sn": 0.01}, "lowest_empty_state_shares": {"O": 0.56, "Si": 0.03, "Hf": 0.11, "Bi": 0.04, "Sn": 0.26}, "threshold_shift_V": -0.078, "largest_force_left_eV_per_angstrom": 0.084, "dopants": {"Bi": {"effective_coordination_number": 4.94, "oxygen_bond_angstrom": 2.281, "share_of_its_oxygens_on_Si": 0.25, "share_of_its_oxygens_on_Hf": 0.75}, "Sn": {"effective_coordination_number": 5.0, "oxygen_bond_angstrom": 2.037, "share_of_its_oxygens_on_Si": 0.33, "share_of_its_oxygens_on_Hf": 0.56}}, "Si_O_Si_bridges": 45, "oxygens_on_one_Si": 7, "O_O_bonds": 0}, "structure_from_the_learned_potentials": {"cell_angstrom": [10.5, 10.5, 28.0], "elements": "O O O O O Si Si Si Si O Si Si O O O O O O O O Si Si O O Si Si O O O O Si O O Si Si O O Si O O Si Si Si Si O Si O O O O O O Si Si O O O Si O O O O O Si O O O O O Si O O Hf O Hf Hf Hf Hf O O O O O O O O O O O Hf O O O O O O O O O O O O O O Hf Hf Hf O O O O O Hf Hf Hf O O O O O Hf Hf Hf Hf Hf Hf O Hf O Hf Hf O O O O O Hf Hf O O Hf O O O O Bi O Sn O O O Bi Sn O O", "tags": "01101001111001001110010101100011110000111111101110000111000000000011100122111121112121122122212112121221121221212121121212212222112211112122211211111111111", "positions_angstrom": [[1.5, 6.109, 8.752], [0.211, 1.93, 11.979], [10.492, 9.852, 11.833], [9.453, 1.032, 5.425], [9.736, 7.584, 12.674], [4.208, 8.184, 6.43], [9.647, 2.476, 6.22], [8.594, 6.884, 13.564], [0.289, 8.286, 11.666], [3.967, 9.522, 10.847], [7.97, 4.424, 9.666], [3.072, 6.487, 8.618], [7.533, 4.379, 8.121], [1.619, 2.402, 14.459], [8.498, 3.562, 5.806], [2.8, 2.696, 7.744], [2.506, 1.836, 10.108], [1.952, 3.577, 12.215], [8.325, 5.33, 13.222], [9.347, 2.106, 7.783], [7.524, 4.675, 6.535], [0.667, 2.961, 13.228], [7.769, 8.031, 7.864], [4.311, 3.644, 11.099], [6.704, 9.218, 7.894], [10.45, 6.536, 9.062], [3.989, 6.711, 18.667], [3.265, 4.152, 5.66], [8.193, 6.123, 6.15], [9.105, 8.671, 5.624], [3.06, 2.597, 11.487], [6.504, 2.996, 12.308], [9.378, 0.579, 9.9], [7.227, 1.918, 11.349], [9.963, 10.041, 5.936], [0.976, 9.902, 5.417], [5.645, 8.907, 6.708], [2.952, 1.328, 8.609], [6.134, 0.849, 10.801], [3.51, 1.457, 12.534], [5.542, 6.853, 13.472], [3.449, 8.048, 11.307], [9.769, 0.736, 11.473], [5.71, 4.273, 11.67], [9.372, 5.359, 9.588], [2.338, 2.895, 6.187], [8.302, 1.012, 12.192], [3.57, 6.903, 10.151], [6.699, 4.993, 10.551], [3.351, 7.867, 7.783], [0.69, 3.065, 6.055], [9.98, 10.101, 7.558], [4.397, 5.188, 6.298], [5.118, 10.345, 10.027], [5.96, 9.153, 9.326], [5.431, 5.366, 12.834], [5.934, 4.643, 6.095], [2.359, 10.478, 6.032], [3.961, 5.355, 7.866], [3.424, 9.337, 5.61], [2.252, 0.192, 7.664], [2.692, 1.472, 5.437], [4.458, 0.77, 8.872], [8.807, 7.499, 6.757], [10.143, 7.243, 7.62], [4.354, 6.725, 5.683], [10.469, 7.691, 10.195], [9.629, 2.636, 14.083], [8.04, 2.871, 10.246], [9.003, 0.622, 8.34], [7.481, 0.161, 7.91], [1.913, 8.094, 11.893], [3.997, 4.93, 22.154], [5.147, 3.179, 22.579], [8.6, 1.383, 15.275], [5.672, 3.176, 16.541], [0.152, 6.622, 16.644], [0.479, 10.376, 16.644], [10.397, 3.188, 22.583], [1.449, 6.626, 18.874], [4.249, 4.712, 17.035], [9.652, 1.693, 16.949], [2.705, 3.186, 22.53], [4.513, 2.414, 15.194], [5.467, 4.93, 20.765], [7.427, 3.206, 15.282], [6.578, 8.323, 17.004], [5.466, 8.432, 20.763], [10.393, 10.187, 22.578], [7.976, 8.471, 18.464], [7.951, 10.186, 22.528], [7.993, 8.436, 20.571], [5.468, 1.433, 20.76], [2.2, 1.023, 16.681], [2.702, 10.183, 22.526], [1.599, 5.18, 16.675], [9.291, 9.945, 18.073], [2.746, 1.438, 20.571], [3.966, 10.013, 18.66], [2.744, 8.437, 20.566], [1.763, 9.969, 14.751], [5.144, 10.182, 22.576], [5.142, 6.68, 22.578], [6.775, 6.644, 18.927], [5.3, 6.652, 17.143], [1.332, 10.188, 21.053], [2.936, 1.364, 18.485], [7.995, 4.934, 20.573], [10.393, 6.684, 22.579], [9.25, 6.724, 15.093], [7.95, 6.689, 22.529], [9.466, 4.771, 16.846], [6.585, 3.182, 21.053], [8.204, 1.243, 18.402], [1.335, 3.189, 21.055], [7.053, 7.509, 13.463], [9.564, 10.207, 15.228], [7.997, 1.438, 20.572], [6.86, 10.242, 18.94], [7.954, 3.186, 22.53], [2.718, 5.03, 18.401], [3.994, 8.431, 22.151], [9.245, 8.435, 22.156], [8.064, 5.095, 18.292], [6.581, 6.682, 21.054], [9.248, 4.934, 22.157], [2.7, 6.687, 22.522], [4.0, 1.432, 22.154], [9.254, 6.946, 18.1], [8.958, 4.427, 14.862], [6.583, 10.183, 21.053], [0.216, 8.437, 20.766], [1.96, 3.188, 18.903], [7.389, 3.183, 18.686], [4.394, 9.972, 14.698], [1.048, 8.433, 16.979], [9.248, 1.437, 22.158], [2.62, 8.438, 18.459], [0.218, 1.441, 20.767], [2.746, 4.932, 20.569], [1.33, 6.686, 21.05], [6.711, 5.165, 16.824], [1.466, 10.229, 18.893], [0.216, 4.936, 20.764], [4.358, 7.705, 12.653], [5.313, 10.172, 16.954], [3.772, 8.24, 16.743], [3.12, 1.092, 14.488], [7.082, 1.194, 16.701], [0.451, 4.555, 13.931], [1.816, 6.92, 14.752], [2.462, 4.836, 14.683], [3.07, 8.438, 14.841], [4.727, 2.046, 17.926], [4.903, 6.85, 14.968]]}, "structure_after_r2SCAN": {"cell_angstrom": [10.5, 10.5, 28.0], "elements": "O O O O O Si Si Si Si O Si Si O O O O O O O O Si Si O O Si Si O O O O Si O O Si Si O O Si O O Si Si Si Si O Si O O O O O O Si Si O O O Si O O O O O Si O O O O O Si O O Hf O Hf Hf Hf Hf O O O O O O O O O O O Hf O O O O O O O O O O O O O O Hf Hf Hf O O O O O Hf Hf Hf O O O O O Hf Hf Hf Hf Hf Hf O Hf O Hf Hf O O O O O Hf Hf O O Hf O O O O Bi O Sn O O O Bi Sn O O", "tags": "01101001111001001110010101100011110000111111101110000111000000000011100122111121112121122122212112121221121221212121121212212222112211112122211211111111111", "positions_angstrom": [[1.5, 6.109, 8.752], [0.226, 1.991, 11.782], [10.524, 9.888, 11.784], [9.453, 1.032, 5.425], [9.753, 7.605, 12.588], [4.208, 8.184, 6.43], [9.647, 2.476, 6.22], [8.612, 6.854, 13.427], [0.305, 8.32, 11.608], [3.989, 9.532, 10.832], [8.024, 4.425, 9.643], [3.072, 6.487, 8.618], [7.533, 4.379, 8.121], [1.7, 2.432, 14.228], [8.498, 3.562, 5.806], [2.8, 2.696, 7.744], [2.43, 1.8, 10.058], [1.997, 3.622, 12.014], [8.348, 5.314, 13.028], [9.347, 2.106, 7.783], [7.524, 4.675, 6.535], [0.706, 2.997, 13.036], [7.769, 8.031, 7.864], [4.335, 3.62, 10.848], [6.704, 9.218, 7.894], [10.46, 6.548, 9.054], [4.052, 6.633, 18.317], [3.265, 4.152, 5.66], [8.193, 6.123, 6.15], [9.105, 8.671, 5.624], [3.092, 2.617, 11.331], [6.457, 2.995, 12.196], [9.291, 0.548, 9.905], [7.256, 1.924, 11.306], [9.963, 10.041, 5.936], [0.976, 9.902, 5.417], [5.645, 8.907, 6.708], [2.952, 1.328, 8.609], [6.22, 0.813, 10.749], [3.596, 1.495, 12.355], [5.586, 6.79, 13.311], [3.46, 8.059, 11.249], [9.788, 0.754, 11.429], [5.697, 4.253, 11.488], [9.409, 5.358, 9.573], [2.338, 2.895, 6.187], [8.333, 1.048, 12.227], [3.599, 6.888, 10.136], [6.728, 5.0, 10.458], [3.351, 7.867, 7.783], [0.69, 3.065, 6.055], [9.98, 10.101, 7.558], [4.397, 5.188, 6.298], [5.142, 10.347, 10.013], [5.956, 9.134, 9.318], [5.354, 5.363, 12.597], [5.934, 4.643, 6.095], [2.359, 10.478, 6.032], [3.961, 5.355, 7.866], [3.424, 9.337, 5.61], [2.252, 0.192, 7.664], [2.692, 1.472, 5.437], [4.458, 0.77, 8.872], [8.807, 7.499, 6.757], [10.143, 7.243, 7.62], [4.354, 6.725, 5.683], [10.475, 7.738, 10.14], [9.724, 2.632, 13.897], [8.106, 2.879, 10.24], [9.003, 0.622, 8.34], [7.481, 0.161, 7.91], [1.929, 8.131, 11.816], [4.097, 4.799, 21.78], [5.247, 3.048, 22.205], [8.592, 1.264, 14.831], [5.804, 3.057, 16.263], [0.306, 6.492, 16.426], [0.495, 10.29, 16.225], [10.497, 3.058, 22.209], [1.512, 6.493, 18.467], [4.453, 4.576, 16.832], [9.702, 1.548, 16.546], [2.805, 3.056, 22.156], [4.594, 2.374, 14.926], [5.568, 4.799, 20.391], [7.479, 3.089, 14.945], [6.681, 8.195, 16.643], [5.566, 8.301, 20.389], [10.494, 10.057, 22.204], [8.074, 8.347, 18.097], [8.052, 10.055, 22.154], [8.094, 8.305, 20.197], [5.568, 1.302, 20.386], [2.3, 0.889, 16.315], [2.802, 10.053, 22.152], [1.779, 5.064, 16.333], [9.373, 9.805, 17.667], [2.846, 1.308, 20.196], [4.059, 9.887, 18.313], [2.844, 8.306, 20.192], [1.753, 9.946, 14.374], [5.244, 10.052, 22.201], [5.242, 6.55, 22.204], [6.858, 6.512, 18.569], [5.43, 6.516, 16.843], [1.432, 10.058, 20.678], [3.025, 1.241, 18.131], [8.095, 4.804, 20.199], [10.493, 6.554, 22.205], [9.266, 6.651, 14.942], [8.05, 6.558, 22.155], [9.648, 4.625, 16.607], [6.686, 3.052, 20.679], [8.286, 1.111, 18.001], [1.436, 3.058, 20.681], [7.071, 7.488, 13.266], [9.592, 10.103, 14.812], [8.097, 1.307, 20.198], [6.966, 10.108, 18.574], [8.054, 3.055, 22.156], [2.85, 4.899, 18.056], [4.095, 8.301, 21.777], [9.345, 8.304, 21.782], [8.188, 4.977, 17.966], [6.682, 6.551, 20.68], [9.348, 4.804, 21.783], [2.801, 6.556, 22.148], [4.1, 1.301, 21.78], [9.352, 6.809, 17.832], [8.982, 4.38, 14.671], [6.683, 10.053, 20.679], [0.317, 8.306, 20.392], [2.046, 3.062, 18.542], [7.439, 3.052, 18.287], [4.398, 9.935, 14.369], [1.107, 8.36, 16.626], [9.349, 1.307, 21.784], [2.696, 8.346, 18.083], [0.318, 1.31, 20.393], [2.846, 4.801, 20.194], [1.431, 6.555, 20.676], [6.919, 5.076, 16.437], [1.559, 10.124, 18.543], [0.316, 4.806, 20.39], [4.336, 7.695, 12.619], [5.386, 10.025, 16.592], [3.832, 8.164, 16.367], [3.165, 1.079, 14.279], [7.153, 1.059, 16.322], [0.484, 4.583, 13.688], [1.87, 6.872, 14.465], [2.56, 4.822, 14.324], [3.042, 8.438, 14.513], [4.815, 1.902, 17.607], [5.038, 6.621, 14.799]]}, "run_times": ["melt and quench of 2 cells with the learned potential PET-MAD, 64 runs (155 atoms): 1,879 to 5,284 s each on 4 vCPUs (AMD EPYC, Intel Xeon).", "r²SCAN relaxation, 128 runs (155 atoms): 81 to 1,087 s each on 16 vCPUs (AMD EPYC, Intel Xeon).", "HSE06 single point, 4 runs (155 atoms): 502 to 830 s each on 16 vCPUs (AMD EPYC, Intel Xeon)."]}